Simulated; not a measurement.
{"formula": "CsInSiO4", "space_group": "Imm2", "property": "Bader charges", "method": {"name": "r²SCAN, with Bader's analysis of the density", "program": "our DFT code", "known_error": "In our tests on over 100 crystals, our DFT code's and VASP's mean charges of an element differed by 0.01 e in the median, and by about 0.3 e at most, in perchlorates, where our DFT code's match a calculation with all the electrons."}, "notes": ["Sites are numbered by element in the order of the structure's list, and are given only where an element's atoms differ by 0.05 e or more.", "A Bader charge is not an oxidation state: in a salt it's usually smaller, and in an alloy it also counts how the atoms share the space.", "Our own script averages the atoms' charges, and gives any maximum of the density on a bond between two like atoms of a non-metal or metalloid to those atoms.", "The remaining notes are on the crystal's structure and ground state.", "The gap in r²SCAN is typically 20 to 30% too narrow, by our tests."], "values": {"mean_charges_e": {"Cs": 0.89, "In": 1.91, "Si": 3.32, "O": -1.53}, "charges_of_unlike_sites_e": {"O1": -1.26, "O2": -1.71, "O3": -1.54, "O4": -1.55}, "mean_basin_volumes_Å3": {"Cs": 38.0, "In": 15.6, "Si": 2.8, "O": 18.4}}, "structure": {"cell": {"a": 5.76, "b": 9.497, "c": 9.549}, "sites": [["Cs", "2a", 0, 0, 0], ["Cs", "2b", 0, 0.5, 0.167], ["In", "4d", 0, 0.1876, 0.4382], ["Si", "4d", 0, 0.3361, 0.7542], ["O", "2a", 0, 0, 0.5352], ["O", "2b", 0, 0.5, 0.8141], ["O", "4d", 0, 0.3427, 0.5852], ["O", "8e", 0.2285, 0.2553, 0.8131]], "relaxed_in": "r²SCAN", "starting_structure": "a calculated one, made by putting other elements into a structure from the Materials Project or the Crystallography Open Database and relaxing it with the learned potential PET-OMat"}, "ground_state": {"method": "r²SCAN", "program": "our DFT code", "energy_above_hull_meV_per_atom": 51, "magnetic_order": "none"}, "run_times": {"this_property": ["Our DFT code, r²SCAN single point with Bader charges (14 atoms, 160 k-points): 23 s on 4 vCPUs (AMD EPYC)."]}}